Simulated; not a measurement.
{"kind": "the pinning of a ferroelectric domain wall by a point defect", "material": "HfO₂", "phase": "the polar orthorhombic phase (Pca2₁), with its long axis a, its polar and spacer layers of oxygen stacked along b, and its polar axis c. Its non-polar parent is taken as the cubic fluorite", "condition": "on its own relaxed lattice", "wall": "180° wall on (100), with the tetragonal pattern kept and the polar layers in register", "domains": "B is A under the operation (−a,b,−c) about a cation's site of the cubic fluorite. The tetragonal pattern is the oxygen columns' alternating shift along a.", "route": "As the wall moves, each oxygen stays within its own tetrahedron of cations.", "defect": "Al in place of Hf paired with a vacancy of O, with a charge of +1", "site": "at (0.5, 0, 0.5) and (0.25, −0.25, 0.75) of the non-polar parent's cell. The oxygen's site has 3 cation neighbours in A and 3 in B", "method": "Plane-wave PAW DFT at 0 K, with no applied field and no zero-point energy, in our DFT code, whose builds are named with the runs below. The main method is r²SCAN+rVV10, on whose forces the structures were relaxed. The periodic cell has 192 sites and two walls, and is 42 Å long. Its vectors are held at the clean cell's, midway through a step. The defect repeats every 7.1 Å along the wall, one to 51 Å², and every energy is for that area. A uniform background balances its charge, with no correction. Its images make a charged sheet, whose field can attract a wall that is more polarisable than a domain. One wall was put at 6 places, 2.6 Å apart. At each, the defect began on its own site, wherever the switching had carried that, and its diffusion wasn't searched. Deep in a domain the defect lies 11.1 Å or more from either wall. Each time DFT relaxed it, the learned potential PET-MAD then relaxed 11 shaken copies, and DFT tried the lowest other forms that it found, and those from the wall's other places, if any. PET-MAD also relaxed up to 26 starts each time with one nearby oxygen moved by about 1 Å. DFT tried up to three low forms from those, and any like forms from the other places, short of a hop, which lowered 1 of the 8 structures, by up to 0.02 eV. Switching carries one part of the defect along, and a wall that leaves it behind wasn't calculated. At its lowest place, the host's moves and any empty site count from a clean cell whose wall lies only about there, which can shift them by 0.1 Å or more. A climbing elastic band joins each place to the next. It began on the clean wall's path, and on another too where PET-MAD found a lower one from other orders of the moving rows. The values in r²SCAN, PBEsol, LDA and HSE06 are single points on the main method's structures, stretched to each one's own lattice, which tend to agree better than separate relaxations would. Our DFT code's energies are on a shifted 2×2×1 k-mesh, at a cutoff of 540 eV (510 in HSE06). Its search for lower electronic states was on for each of those points, which were closed shells, without spin.", "numerical_checks": "For 55 cases in AlN, GaN and ZnO, a cell of 1.5 or 2 times the area, with longer columns, changed 54 bindings by 0.012 eV on average (7% of their mean size, and 0.15 eV at most, though some under 0.04 eV rose by half or more), and one by 0.22 eV, or 46% (GaN's N vacancy with a charge of +3, which took another form in the wider cell). But the barrier through the defect, less the clean wall's, fell in 46 of the 47 that have one, on average by about 100% of its mean size, and in nine enough to change its sign. For three defects in PbTiO₃, at 2.25 times the area, those two changes were 27% and 87%. For six at HfO₂'s Pbca wall, at twice the area, they were 7% and 104%, and for a charged vacancy the second changed sign. At another of HfO₂'s (010) walls three bindings fell by 8 to 38%, most for a charged vacancy that had held the wall partway through a step. So barriers, and such bindings, hold only for the cell that is named. Other walls of fluorites, and the niobates, hadn't been compared so. In 16 cases VASP's bindings on the same structures differed by 4% on average. Three times as many shaken copies changed none of 15 defects in AlN, HfO₂ and PbTiO₃ by over 1 meV, but shakes can miss a lower form altogether. Only fluorites can have had such starts, and the method says if they did. ", "series": ["The 180° wall on (100), with the tetragonal pattern kept and the polar layers in register, moving so that each oxygen stays within its own tetrahedron of cations, in HfO₂, on its own relaxed lattice, with a defect at (0.5, 0, 0.5) and (0.25, −0.25, 0.75) of the non-polar parent's cell, in a supercell of 192 sites, changing the defect", "The 180° wall on (100), with the tetragonal pattern kept and the polar layers in register, moving so that each oxygen stays within its own tetrahedron of cations, with Al in place of a cation paired with a vacancy of O, with a charge of +1, at (0.5, 0, 0.5) and (0.25, −0.25, 0.75) of the non-polar parent's cell, in a supercell of 192 sites, changing the crystal"], "lab_check": "No measured wall energy, barrier or binding energy was found for HfO₂ or ZrO₂, so these values are unchecked. Of the first twelve 180° walls calculated in Hf₀.₅Zr₀.₅O₂, the main method's lowest is the one that is locally Pbca, which is the one that has been imaged (PMC8814215). That is a weak test, since earlier calculations agree. A preprint's line scans find more La at two of HfO₂'s walls than in the domains (arXiv:2603.15041), and our mark, set beforehand, was that La paired with a vacancy binds by over 0.05 eV at more than half of the walls. It does so at four of the six that were calculated, one of them by only 0.07 eV, and the other two give no binding, since the vacancy hops. That too is weak, as it tests only a sign, and our rule for telling a hop was settled after those runs.", "doubts": ["The defect's own distortion blurs where the wall lies, so the wall's places are only numbered, as the bands join them. A wall can slide as it relaxes, and several starts can end as one, so the numbered places needn't be those where it was put, nor evenly spaced.", "A free wall's step shifts one domain by 0.7 Å against the other. The fixed cell hinders that, which favours places midway through a step.", "Some of these results are doubtful; see the notes after them."], "frame": "The wall lies in the xy plane, with the domain A above it and B below, and a step moves it upwards, so that B grows. From the non-polar parent, A's cations are shifted against its anions towards +x, and B's towards −x, and at a 90° wall both towards +z as well. A row is a line of atoms along x.", "meanings": "The binding energy is how far the lowest of the wall's places lies below the defect deep in the domain that it prefers. It's about zero or negative for a defect that repels the wall. It's counted from the named site, and another may be far lower even in a domain.", "binding_energy_eV": {"r²SCAN+rVV10": 0.726, "r²SCAN": 0.643, "PBEsol": 0.596, "LDA": 0.65, "HSE06": 0.554}, "energy_deep_in_B_less_that_deep_in_A_eV": {"r²SCAN+rVV10": 0.447, "r²SCAN": 0.34, "PBEsol": 0.358, "LDA": 0.45, "HSE06": 0.256}, "clean_wall's_barrier_eV": {"r²SCAN+rVV10": 0.308, "r²SCAN": 0.321, "PBEsol": 0.321, "LDA": 0.316, "HSE06": 0.337}, "agreement": "The methods agree on the sign of the defect's binding energy to the wall, and span 24% of the largest value.", "as_the_wall_passes": {"states": ["defect deep in A", "wall at place 1", "top of band 1", "wall at place 2", "top of band 2", "wall at place 3", "top of band 3", "wall at place 4", "top of band 4", "wall at place 5", "defect deep in B"], "energies_eV": {"r²SCAN+rVV10": [0.0, -0.308, -0.267, -0.726, -0.637, -0.674, 0.074, 0.018, 0.459, 0.301, 0.447], "r²SCAN": [0.0, -0.221, -0.171, -0.643, -0.533, -0.6, 0.054, -0.067, 0.42, 0.226, 0.34], "PBEsol": [0.0, -0.236, -0.175, -0.596, -0.511, -0.559, 0.123, 0.006, 0.465, 0.253, 0.358], "LDA": [0.0, -0.335, -0.275, -0.65, -0.586, -0.608, 0.153, 0.095, 0.506, 0.321, 0.45], "HSE06": [0.0, -0.21, -0.146, -0.554, -0.435, -0.525, 0.049, -0.097, 0.379, 0.157, 0.256]}}, "in_r²SCAN+rVV10": {"clean_wall_energy_mJ_per_m2": 276, "single_domain": {"lattice_Å": {"a": 5.231, "b": 5.018, "c": 5.043}, "change_of_polarisation_as_the_wall_passes_by_Berry_phases_µC_per_cm2": 108.0}, "deep_in_A": {"Al in place of Hf": {"distances_to_the_nearest_counter_ions_Å": [1.81, 1.85, 1.86, 1.91, 2.18, 2.55, 2.94, 3.38], "Bader_charge": 2.59}, "a vacancy of O": {"distances_of_the_nearest_counter_ions_from_the_empty_site_Å": [2.13, 2.22, 2.35, 3.25]}, "from_the_first_part_to_the_second_Å": [0.77, 0.94, -2.01], "furthest_move_of_a_host_atom": "O, by 0.74 Å"}, "deep_in_B": {"Al in place of Hf": {"distances_to_the_nearest_counter_ions_Å": [1.81, 1.84, 1.84, 1.86, 2.2, 2.61, 2.85, 3.66], "Bader_charge": 2.59}, "a vacancy of O": {"distances_of_the_nearest_counter_ions_from_the_empty_site_Å": [2.16, 2.35, 2.58, 2.99]}, "from_the_first_part_to_the_second_Å": [1.5, 1.67, -1.98], "furthest_move_of_a_host_atom": "O, by 0.86 Å"}, "at_the_lowest_of_the_wall's_places": {"Al in place of Hf": {"distances_to_the_nearest_counter_ions_Å": [1.81, 1.87, 1.87, 1.89, 2.07, 2.73, 2.98, 3.31], "Bader_charge": 2.59}, "a vacancy of O": {"distances_of_the_nearest_counter_ions_from_the_empty_site_Å": [2.09, 2.17, 2.39, 2.95]}, "from_the_first_part_to_the_second_Å": [1.0, 1.05, -1.9], "furthest_move_of_a_host_atom": "O, by 0.73 Å"}}, "from_the_last_filled_level_to_the_first_empty_one_on_the_k-mesh_deep_in_A_deep_in_B_and_at_the_lowest_place_eV": {"about": "The charged sheet bends the bands across this cell, which can narrow these by 1 eV or more, and in a squat cell its images can widen them. So they're neither the crystal's gap nor a lone defect's level.", "r²SCAN+rVV10": [3.58, 3.44, 3.65], "HSE06": [4.61, 4.49, 4.69], "with_the_walls_and_no_defect": {"r²SCAN+rVV10": 4.85, "HSE06": 6.02}}, "structure_in_r²SCAN+rVV10": {"about": "The atoms within 3.9 Å of the first-named part of the defect at the lowest of the wall's places, in Å from it.", "atoms": ["Al 0.000 0.000 0.000", "O 0.746 1.584 0.462", "O 0.997 -0.723 -1.402", "O -1.197 -0.997 1.038", "O -1.452 0.869 -0.837", "O 1.278 -1.074 1.223", "O -1.506 -1.590 -1.631", "O -1.847 1.619 1.695", "O 0.697 0.905 3.107", "Hf 0.029 -2.369 2.320", "Hf -0.003 2.595 2.280", "Hf -2.530 -2.359 0.053", "O 3.218 0.966 -0.971", "Hf 0.042 -2.249 -2.690", "O 0.657 -3.413 0.563", "Hf -2.427 0.058 -2.590", "Hf 2.461 -2.567 -0.061", "Hf -2.583 2.451 -0.061", "O -0.798 1.025 -3.347", "Hf 2.519 -0.079 2.614", "Hf -2.506 -0.069 2.654", "Hf 2.514 2.658 0.053", "Hf 2.591 -0.032 -2.724"]}, "notes_on_the_results": {"doubts": ["Deep in B the defect shifted 1 of the rows beside it by over a third of a reversal.", "The clean barrier in this cell is 12% below that of the same wall in its narrowest cell, for equal areas.", "At its lowest place the wall is partway through a step. Holding it there costs more for a larger area, so the binding depends on the defects' spacing."]}, "run_times": ["r²SCAN+rVV10 relaxation of the unit cell in our DFT code, with starts or steps proposed by the learned potential PET-MAD, and its Berry phases (12 atoms): 73 s on 8 vCPUs (AMD EPYC).", "r²SCAN+rVV10 relaxations and elastic bands of a clean wall in our DFT code, with starts or steps proposed by the learned potential PET-MAD (96 atoms): 3,454 s on 8 vCPUs (AMD EPYC).", "r²SCAN+rVV10 single points in our DFT code, with a search for lower electronic states (96 atoms): 697 s on 8 vCPUs (AMD EPYC).", "r²SCAN+rVV10 relaxations and elastic bands of the clean wall in the defect's cell, in our DFT code, with starts or steps proposed by the learned potential PET-MAD (192 atoms): 2,606 s on 32 vCPUs (AMD EPYC).", "r²SCAN+rVV10 relaxations of the defect with the wall at one place, in our DFT code, with starts or steps proposed by the learned potential PET-MAD, 8 runs (191 atoms): 347 to 1,390 s each on 16 vCPUs (AMD EPYC, Intel Xeon).", "r²SCAN+rVV10 relaxations in our DFT code, where the defect's forms at the wall's places differed, from each other's, 3 runs (191 atoms): 841 to 4,492 s each on 16 vCPUs (AMD EPYC, Intel Xeon).", "a search by the learned potential PET-MAD for forms of the defect with one anion moved far, and r²SCAN+rVV10 relaxations in our DFT code of any low ones, 8 runs (191 atoms): 250 to 605 s each on 16 vCPUs (AMD EPYC, Intel Xeon).", "r²SCAN+rVV10 elastic bands of one step of the wall, in our DFT code, with starts or steps proposed by the learned potential PET-MAD, 4 runs (191 atoms): 1,679 to 6,114 s each on 16 vCPUs (AMD EPYC, Intel Xeon).", "r²SCAN+rVV10 single points in our DFT code, with a search for lower electronic states, 2 runs (191 to 192 atoms): 1,169 to 2,024 s each on 16 vCPUs (AMD EPYC).", "r²SCAN relaxation of the unit cell in our DFT code, with starts or steps proposed by the learned potential PET-MAD, and its Berry phases (12 atoms): 61 s on 8 vCPUs (AMD EPYC).", "r²SCAN single points in our DFT code, with a search for lower electronic states, 2 runs (191 to 192 atoms): 1,146 to 1,938 s each on 16 vCPUs (AMD EPYC).", "PBEsol relaxation of the unit cell in our DFT code, with starts or steps proposed by the learned potential PET-MAD, and its Berry phases (12 atoms): 63 s on 8 vCPUs (AMD EPYC).", "PBEsol single points in our DFT code, with a search for lower electronic states, 2 runs (191 to 192 atoms): 296 to 730 s each on 16 vCPUs (AMD EPYC, Intel Xeon).", "LDA relaxation of the unit cell in our DFT code, with starts or steps proposed by the learned potential PET-MAD, and its Berry phases (12 atoms): 55 s on 8 vCPUs (AMD EPYC).", "LDA single points in our DFT code, with a search for lower electronic states, 2 runs (191 to 192 atoms): 282 to 720 s each on 16 vCPUs (AMD EPYC, Intel Xeon).", "HSE06 relaxation of the unit cell in our DFT code, with starts or steps proposed by the learned potential PET-MAD (12 atoms): 63 s on 8 vCPUs (AMD EPYC).", "HSE06 single points in our DFT code, with a search for lower electronic states, 2 runs (191 to 192 atoms): 195 to 295 s each on one H100."]}